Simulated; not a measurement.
{"formula": "NaNpTiO6", "space_group": "P-31c", "property": "Mössbauer parameters", "of": {"nucleus": "237Np"}, "method": {"name": "r²SCAN", "program": "dft", "known_error": "In our tests its isomer shifts missed 6 measured ones by 6 mm/s on average, of a range of 92."}, "notes": ["The parameters are for atoms at rest. They are calculated with harder PAW data than usual. Velocities are for the γ ray of 59.54 keV. The coupling is eQVzz, for the ground level's tabulated quadrupole moment Q of +3886 mb (Stone, IAEA, INDC(NDS)-0833, 2021).", "The isomer shift is against NpAl₂, from the density at the nucleus by a straight line that is fitted to the measured shifts of 6 sites. So few sites, of which only one is in a metal, make the known error itself unsure. The one of Np(VI) was missed by 16 mm/s when it was left out of the fit. We haven't compared this nucleus's calculated couplings with measured ones.", "Spin–orbit coupling is left out, which can move the gradients at and beside Np. In our tests it moved some heavy elements' by next to nothing, and Bi's in Bi₂Se₃ by over half.", "The remaining notes are on the crystal's structure and ground state.", "Where empty 5f levels set the gap, that in r²SCAN can be far narrower than a hybrid functional's, and we haven't tested it against measurement.", "With spin–orbit coupling a gap in r²SCAN is usually too narrow, so it needn't be nearer the real one than the gap without."], "structure": {"cell": {"a": 5.359, "c": 9.863}, "sites": [["Na", "2b", 0, 0, 0], ["Np", "2c", "1/3", "2/3", 0.25], ["Ti", "2d", "2/3", "1/3", 0.25], ["O", "12i", 0.0062, 0.3768, 0.6443]], "relaxed_in": "r²SCAN", "starting_structure": "a calculated one from the Alexandria database"}, "values": {"sites": {"Np": {"isomer_shift_mm_per_s": -79, "quadrupole_coupling_mm_per_s": 70.84, "Vzz_1e21_V_per_m2": 36.2, "asymmetry": 0, "Vzz_axis": "along c"}}}, "ground_state": {"method": "r²SCAN", "program": "dft", "energy_above_hull_meV_per_atom": 99, "magnetic_order": "none"}, "run_times": {"this_property": ["r²SCAN single point with electric field gradients (18 atoms, 196 k-points, 800 eV cutoff): 56 s on 4 vCPUs (Intel Xeon)."]}}